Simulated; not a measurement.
{"formula": "K2Li4UO6", "space_group": "P-3m1", "property": "lattice thermal conductivity", "of": {"temperature_K": 300}, "method": {"name": "harmonic phonons by finite displacements in r²SCAN", "program": "Our DFT code for the forces and phonopy 4.13 for the interpolation, with our own scripts for the force constants and sums", "known_error": "In our tests of r²SCAN, 11 of 136 crystals with a measured structure had an imaginary mode, and in 7 crystals whose lowest mode was at 20i to 73i cm⁻¹, VASP's lay within 9 cm⁻¹ of it."}, "notes": ["The vibrations are calculated without spin–orbit coupling, which can shift them with such heavy atoms.", "The remaining notes are on the crystal's structure and ground state.", "Where empty 5f levels set the gap, that in r²SCAN can be far narrower than a hybrid functional's, and we haven't tested it against measurement.", "With spin–orbit coupling a gap in r²SCAN is usually too narrow, so it needn't be nearer the real one than the gap without."], "caution": "Some of these results are doubtful; see the notes after them.", "values": {"conductivity_W_per_m_K": null}, "structure": {"cell": {"a": 6.038, "c": 5.587}, "sites": [["K", "2d", "1/3", "2/3", 0.0387], ["Li", "1a", 0, 0, 0], ["Li", "3f", 0.5, 0, 0.5], ["U", "1b", 0, 0, 0.5], ["O", "6i", 0.1648, 0.8352, 0.7064]], "relaxed_in": "r²SCAN", "starting_structure": "a calculated one from the Materials Project"}, "ground_state": {"method": "r²SCAN", "program": "our DFT code", "energy_above_hull_meV_per_atom": 155, "magnetic_order": "none"}, "notes_on_the_results": {"notes": ["No conductivity was calculated, since the Boltzmann equation needs every phonon to be real.", "There are imaginary modes at 4 of the 4 wavevectors that were calculated. The lowest calculated mode is 191i cm⁻¹ at L. It has 51% of its kinetic energy on Li and 45% on O. Li moves furthest. So the crystal would distort at 0 K, unless zero-point motion prevents it. Heat can make such a structure stable, which harmonic phonons can't show."]}, "run_times": {"this_property": ["Our DFT code, r²SCAN single point (13 atoms, 144 k-points): 14 s on 4 vCPUs (AMD EPYC).", "Our DFT code, r²SCAN single point, 45 runs: from 8 s (13 atoms, 144 k-points) to 35 s (26 atoms, 72 k-points) on 16 vCPUs, summing to 11 min.", "Our DFT code, r²SCAN DFPT permittivity and Born charges with their ground state (13 atoms, 5×5×5 k-mesh, 6×6×6 k-mesh for the field's response in a reduced basis, 10×10×10 k-mesh for the sum of the electric susceptibility): 97 s on 16 vCPUs (AMD EPYC).", "phonopy, phonon spectrum and thermal properties from given force constants (13 atoms): 5 s on 4 vCPUs (AMD EPYC).", "phonopy, phonon density of states from given force constants (13 atoms): 3 s on 4 vCPUs (AMD EPYC).", "Together these used 3.5 vCPU-hours."]}}